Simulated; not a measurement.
{"film": "amorphous In–Ga–Zn oxide (In:Ga:Zn = 1:1:2)", "defect": "one H in an oxygen vacancy", "series": "Single H atoms in oxygen vacancies in amorphous In–Ga–Zn oxide (In:Ga:Zn = 1:1:2), from site to site", "method": "Plane-wave PAW DFT in our DFT code, at the one k-point (¼, ¼, ¼) and at the film's own fixed lattice. r²SCAN found the structures, with the middle of a smooth cutoff at 330 eV in the searches and then at 540 eV. HSE06, DD-PBE0 and HISS are single points at those structures, at 510 eV. DD-PBE0 has 1/ε∞ = 0.28 of exact exchange, by the film's calculated ε∞, and HISS is a double range-separated hybrid. An even number of electrons was relaxed without spin, and then tested for a lower magnetic state in r²SCAN, but in the hybrids only at saddles with a narrow gap. \"HSE06, relaxed\" is no single point, but has each structure converged again in HSE06. At each charge DFT relaxed starting structures about the site, and for a full shell that stayed there a learned potential proposed more. The lowest form at the site was taken, which needn't be the lowest in the cell. Where hops were searched, it then settled, step by step, into any lower minimum that it reaches with its electrons kept, either over less than 0.2 eV or, if that minimum is no hop away, by a way no higher than its lowest hop. Values are for the settled form unless they say otherwise. Only forms with the H on metal were searched, and a hydroxyl beside trapped electrons may lie lower. Further electrons count as the defect's if a metal within 4.2 Å of the H has a good share of them, so their trap may be a new bond beside it. Some starts at −1 moved metals or an O by 1 to 3 Å to make room for one, and how fast such a form arises is unknown. The learned potential followed up only the first round of those starts, and only where that gave a new or lower form. A formation energy has the Fermi level at the conduction edge, counts O from ½O₂ and H from ½H₂ at rest, and has Kumagai and Oba's correction for a charge's images. A level (q/q′) is the Fermi level at which those charges tie. Levels are counted from the same method's conduction edge in the perfect cell, with its atoms at rest, so a negative one is in the gap and a positive one in the band. That edge is at Γ, from a 2×2×2 mesh. Electrons that spread over more than a quarter of the atoms are the band's, and give no value. Atoms' shares and charges, lengths and harmonic wavenumbers are r²SCAN's. A free energy adds the ideal gas and three modes for each atom that comes or goes, and no other change in the film's vibrations or edges. To see whether the glass itself had relaxed, each full shell's form was undone, with any missing O put back in the best of up to 25 holes. A form one hop away wasn't, and may include such a gain. It's the end of one of the lowest few hops, and others may end lower. In, Ga and Zn count as bonded to O within 2.65, 2.35 and 2.5 Å, and to H within 2.45, 2.2 and 2.25. A bond to O is broken or made if it passes that by 0.15 Å on both sides. Coordinates are in Å from the O, the vacant site, the H or the middle of two H.", "film's_making": "The film is modelled by 8 cubic, periodic and stoichiometric cells of 162 atoms, with no surface and no hydrogen of their own. A learned potential cooled each from a melt, at 30 K/ps from 1,900 to 700 K, at no pressure. Most compositions were cooled more slowly, but those like this one then tend to crystallise. r²SCAN relaxed the cells to zero pressure, though a cube keeps a shear stress of about 1 GPa, and aged them: it put a vacancy (neutral, and +2) or a proton at each O, or a hydride beside each metal atom, relaxed, undid that and relaxed again, and kept any form that was over 0.04 eV lower with no O–O or metal–metal bond. A wider search can still find lower ones. A sputtered or ALD film isn't made so, and its structure may differ.", "known_errors": "At 34 sites r²SCAN's search was repeated with twice the effort and another seed. Of their 60 forms, 49 kept their energy within 0.05 eV. Seven came out lower, by up to 0.4 eV (about 30% of r²SCAN's gap), and four higher, by up to 0.75. Forms in five compositions were relaxed again in cells eight times as large, in r²SCAN at the lower cutoff and with no new search. Some bare vacancies then gave their electrons to the band, and fell by 0.4 to 1.5 eV (30% of r²SCAN's gap or more), so the small cell can hold forms that a film wouldn't. They were all three neutral ones whose filled level lay within 0.3 eV of the conduction edge, three of 13 from there to 0.7, and seven of nine at +1 within 0.6, but none of 13 deeper forms. With electrons kept at the defect, 39 levels moved by 0.05 eV (root mean square; 4% of that gap), and 81 formation energies by 0.06, but 20 others, in which more than five atoms move over 0.5 Å, by 0.18 (15%). At the same structures, 16 r²SCAN levels differed in VASP by 0.04 eV, and 40 formation energies by 0.07 (root mean squares; 3 and 5% of the gap). From each method's conduction edge, 29 levels lay on average 0.57 eV higher in r²SCAN than in the RPA with G₀W₀'s edge, and 0.40 higher in HSE06 (19 and 14% of G₀W₀'s gap). DD-PBE0's and HISS's differed from the RPA's by 2 and 5% of it (root mean squares), though their gaps are 17% wider. Those tests were made before starts that rearrange the film were added at −1. With about twice the starts, that form's energy then stayed within 0.05 eV at 11 of 16 sites, fell at two, by up to 0.7 eV (about half of r²SCAN's gap), and rose at three, by up to 0.5. In cells eight times as large, 20 forms with two electrons trapped beside one H were relaxed again too. Five of the nine whose filled level lay over r²SCAN's conduction edge or within 0.3 eV of it gave them to the band, but none of 11 deeper ones. With their electrons kept, their levels moved by 0.05 eV (root mean square; 3% of r²SCAN's gap). ", "lab_check": "We found no measured thermodynamic level or formation energy of this defect in an amorphous film, so those and their trends with composition are unchecked. In crystalline ZnO, r²SCAN makes H on an O site a shallow donor, as is observed. Five of hydrogen's harmonic wavenumbers in crystalline ZnO and In₂O₃ were 5.3% from measured ones in r²SCAN (root mean square, with the stretches' anharmonicity taken out), which just misses our bar of 5%. This defect's two were 8% low and 5% high. HSE06's gap of amorphous InGaZnO₄ is 21% under measured ones, and DD-PBE0's and HISS's are 8 to 9% over.", "cell": {"atoms": "In18 Ga18 Zn36 O90", "side_Å": 12.83, "film's_density_g/cm³": 5.67}, "site": "cell 5, site 159 (Ga2Zn), an O that was chosen at random, apart from its cell's others", "that_O_in_the_perfect_film": {"its_metals_(and_how_many_O_each_has)": "Ga at 1.80 Å (4 O), Ga at 1.88 Å (4 O), Zn at 1.96 Å (4 O)", "Bader_charge_e": -1.29, "electron's_potential_energy_over_the_mean_at_O_eV": -0.2, "atoms_within_3.5_Å_xyz": "O 0.00 0.00 0.00; Ga 1.49 -0.14 1.01; Ga -1.45 0.69 0.98; Zn -0.14 -1.48 -1.28; O -2.20 -0.86 1.52; O 0.17 2.82 -0.75; O 2.28 -1.76 0.64; O -2.48 1.73 -0.15; O 1.18 0.11 2.83; O 2.80 1.17 0.93; O -1.80 -1.34 -2.27; O -0.14 -3.25 -0.30; O -1.19 1.76 2.52; O 2.36 1.01 -2.12; O 1.28 -1.63 -2.71; Zn 0.84 2.25 -2.46"}, "cell's_gap_eV": {"r²SCAN": 1.43, "HSE06": 2.56, "DD-PBE0": 3.55, "HISS": 3.47, "HSE06, relaxed": 2.6}, "calculated_static_permittivity_in_the_correction": 11.5, "charges": [{"charge": "+1", "starting_structures": "28", "hydrogen_is": "H on metal", "hydrogen": [{"nearest_O_Å": 2.757, "its_metals": "Ga at 1.62 Å (3 O), Zn at 1.87 Å (3 O)", "Bader_charge_e": -0.43}], "from_the_chosen_site_Å": 0.32, "film's_change": {"furthest_move": "Ga by 0.53 Å", "move_over_0.5_Å": "1 Ga"}, "atoms_within_3.5_Å_xyz": "H 0.00 0.00 0.00; Ga 1.23 0.02 1.06; Zn -0.24 -1.41 -1.20; Ga -2.03 1.08 1.44; O 2.10 -1.58 0.81; O -2.27 -0.65 1.69; O -0.01 2.93 -0.58; O 0.90 0.31 2.86; O 2.52 1.35 1.01; O -1.92 -1.15 -2.08; O -0.31 -3.05 -0.12; O 2.17 1.19 -2.00; O 1.17 -1.46 -2.58; O -2.70 1.97 0.03; Zn 0.67 2.46 -2.34; Ga 1.07 -3.07 1.20", "H's_wavenumbers_cm⁻¹": [1633, 847, 608], "formation_energy_eV": {"r²SCAN": 3.79, "HSE06": 3.93, "DD-PBE0": 4.38, "HISS": 4.58, "HSE06, relaxed": 3.95}, "of_which_the_images'_correction_in_r²SCAN_eV": 0.13, "a_lower_form_one_hop_away": {"hop": "from H on metal to a hydroxyl", "barrier_in_r²SCAN_eV": 0.66, "formation_energy_eV": {"r²SCAN": 3.3, "HSE06": 3.4, "DD-PBE0": 3.88, "HISS": 4.15, "HSE06, relaxed": 3.42}}, "to_add_for_a_free_energy_eV": {"for its O, against 0.2 bar of O₂": {"100 °C": -0.4}, "for its H, against 0.05 bar of H₂": {"100 °C": 0.31}, "note": "Those two gases can't be in equilibrium together. In H₂, water sets a far lower potential for O, which wasn't calculated."}}, {"charge": "0", "starting_structures": "8, of which 5 gave electrons to the conduction band and 2 trapped their charge elsewhere in the film", "hydrogen_is": "H on metal", "hydrogen": [{"nearest_O_Å": 2.143, "its_metals": "Ga at 1.51 Å (3 O), Zn at 2.15 Å (4 O)", "Bader_charge_e": -0.38}], "trapped_electrons": {"of_the_highest_filled_level": "Ga with 3 O has 24% (and gains 0.45 e), Ga with 3 O has 16% (and gains 0.35 e)", "closest_of_those_metals": "Ga–Ga at 2.85 Å, against 3.27 in the perfect film"}, "from_the_chosen_site_Å": 0.65, "film's_change": {"furthest_move": "O by 2.19 Å", "move_over_0.5_Å": "3 O, 3 Zn and 1 Ga", "bonds_broken": "1 Ga–O and 5 Zn–O", "bonds_made": "4 Zn–O"}, "trapped_electrons'_Kohn–Sham_level_eV": {"r²SCAN": -0.62, "HSE06": -1.3, "DD-PBE0": -2.22, "HISS": -1.97, "HSE06, relaxed": -1.19}, "formation_energy_eV": {"r²SCAN": 6.55, "HSE06": 6.52, "DD-PBE0": 6.54, "HISS": 6.75, "HSE06, relaxed": 6.5}}, {"charge": "−1", "starting_structures": "56, of which 28 gave electrons to the conduction band and 4 went to another place or bonding", "hydrogen_is": "H on metal", "hydrogen": [{"nearest_O_Å": 2.541, "its_metals": "Zn at 1.66 Å (3 O), Zn at 1.78 Å (3 O)", "Bader_charge_e": -0.44}], "trapped_electrons": {"of_the_highest_filled_level": "Ga with 3 O has 16% (and gains 0.72 e), Ga with 3 O has 11% (and gains 0.46 e)", "closest_of_those_metals": "Ga–Ga at 2.44 Å, against 3.05 in the perfect film"}, "from_the_chosen_site_Å": 1.57, "film's_change": {"furthest_move": "Zn by 0.46 Å"}, "atoms_within_3.5_Å_xyz": "H 0.00 0.00 0.00; Zn 0.15 -1.65 0.08; Zn -1.35 0.17 -1.15; Zn 1.12 2.04 -0.97; O -1.65 -1.77 -0.77; O -0.11 1.21 -2.29; O 0.47 2.63 0.76; Ga -0.93 0.54 2.56; O 1.64 -1.87 -1.26; O 2.66 0.83 -0.61; Ga 1.43 -0.08 2.57; O -2.09 1.51 1.43; Ga 2.79 -0.53 -1.84; O -3.16 0.80 -1.21", "H's_wavenumbers_cm⁻¹": [1413, 1082, 659], "trapped_electrons'_Kohn–Sham_level_eV": {"r²SCAN": -0.36, "HSE06": -1.09, "DD-PBE0": -1.99, "HISS": -1.69, "HSE06, relaxed": -1.12}, "formation_energy_eV": {"r²SCAN": 5.02, "HSE06": 4.77, "DD-PBE0": 4.42, "HISS": 4.85, "HSE06, relaxed": 4.73}, "of_which_the_images'_correction_in_r²SCAN_eV": 0.12, "to_add_for_a_free_energy_eV": {"for its O, against 0.2 bar of O₂": {"100 °C": -0.4}, "for its H, against 0.05 bar of H₂": {"100 °C": 0.31}, "note": "Those two gases can't be in equilibrium together. In H₂, water sets a far lower potential for O, which wasn't calculated."}}], "level_(+1/−1)_from_the_conduction_edge_eV": {"r²SCAN": 0.61, "HSE06": 0.42, "DD-PBE0": 0.02, "HISS": 0.13, "HSE06, relaxed": 0.39}, "that_level_with_the_lower_forms_one_hop_away_eV": {"r²SCAN": 0.86, "HSE06": 0.68, "DD-PBE0": 0.27, "HISS": 0.35, "HSE06, relaxed": 0.66}, "stable_charge_at_the_conduction_edge,_before_any_hop": {"r²SCAN": "+1", "HSE06": "+1", "DD-PBE0": "+1", "HISS": "+1", "HSE06, relaxed": "+1"}, "those_methods_agree_on_it": true, "formation_energy_of_this_site's_vacancy_with_no_H,_before_any_settling_elsewhere,_by_charge_eV": {"+2": {"r²SCAN": 3.77, "HSE06": 3.98, "DD-PBE0": 4.85, "HISS": 4.89, "HSE06, relaxed": 4.02}, "0": {"r²SCAN": 3.97, "HSE06": 3.86, "DD-PBE0": 3.93, "HISS": 4.3, "HSE06, relaxed": 3.86}}, "energy_of_filling_it_from_H₂,_for_each_H,_with_electrons_at_the_conduction_edge_eV": {"from charge 0 to +1": {"r²SCAN": -0.18, "HSE06": 0.07, "DD-PBE0": 0.45, "HISS": 0.28, "HSE06, relaxed": 0.1}, "from charge +2 to +1": {"r²SCAN": 0.02, "HSE06": -0.05, "DD-PBE0": -0.46, "HISS": -0.31, "HSE06, relaxed": -0.06}}, "notes": ["At charge 0, the program warns of unconfirmed_state in HSE06, DD-PBE0 and relaxed HSE06.", "At charge 0, the form given is a separate and much higher structure, and not the lowest charge's form with one electron fewer, so no level is taken from it."], "note_on_the_runs": "A run of rough relaxations has up to four, with the time of all and the steps of the longest.", "run_times": ["rough r²SCAN relaxations of a search, in our DFT code, 13 runs (162 atoms): 54 to 355 s each on 8 vCPUs (AMD EPYC).", "relaxations with a learned potential, and not DFT, 2 runs (162 atoms): 6 to 7 s each on one shared H100.", "rough r²SCAN relaxations of a search, in our DFT code, 29 runs (162 atoms): 81 to 1,937 s each on 4 vCPUs (AMD EPYC, Intel Xeon).", "r²SCAN relaxation and single point, in our DFT code, 4 runs (162 atoms): 188 to 651 s each on 8 vCPUs (AMD EPYC, Intel Xeon).", "single points in HSE06, DD-PBE0, HISS, with the search for lower states, in our DFT code, 2 runs (162 atoms): 36 to 54 s each on one H200.", "HSE06 relaxation and single point, in our DFT code, 2 runs (162 atoms): 22 to 25 s each on one H200.", "r²SCAN force constants by finite differences, in our DFT code, 3 runs (162 atoms): 151 to 311 s each on 8 vCPUs (AMD EPYC).", "single points in HSE06, DD-PBE0, HISS, with the search for lower states, in our DFT code, 2 runs (162 atoms): 57 to 193 s each on one H100.", "HSE06 relaxation and single point, in our DFT code, 2 runs (162 atoms): 25 to 83 s each on one H100.", "the molecule O₂ in each method, in our DFT code (2 atoms): 54 s on one H200.", "the molecule H₂ in each method, in our DFT code (2 atoms): 43 s on one H200.", "single points in r²SCAN, HSE06, DD-PBE0, HISS, with the search for lower states, in our DFT code (162 atoms): 134 s on one H200.", "single points in HSE06, with the search for lower states, in our DFT code (162 atoms): 33 s on one H200."]}